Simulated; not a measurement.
{"formula": "KMn2VCl8", "space_group": "C2/m", "property": "relaxed structure and formation energy", "method": {"name": "r²SCAN+U+rVV10 (U = 1.7 eV on Mn and 1 eV on V)", "program": "dft", "known_error": "On oxides and halides with a U in our tests, it missed measured formation enthalpies by 0.03 eV per atom and volumes by 2% on average. Its competing phases and elements may have used any of our builds. Put on one zero, their energies agreed within 0.13 meV per atom in nine of ten, but about one magnetic run in fifty ended in another state."}, "notes": ["A learned potential took the relaxation's first steps, and DFT finished it. No distortion of lower symmetry was looked for, except any that an order of spins or orbitals brings, so the crystal may be unstable against one.", "The hull is built from a list of measured and predicted phases of these elements, in the same method. Most of those were relaxed by a learned potential and then loosely by DFT, which in a few left the potential's cell as it was.", "The energies of the metals with a U, and of O₂, F₂ and Cl₂, each have a shift that is fitted to measured formation enthalpies.", "A label such as Cl1 counts that element's sites, in the structure's order.", "The formation energy is relative to bcc K, Mn's fitted energy, V's fitted energy and Cl₂'s fitted energy.", "Our list of phases has no other structure of this formula, so none was compared.", "Its gap is called direct or indirect in the zone of the magnetic cell, which is twice as large as the crystal's primitive cell and folds its bands.", "In our tests on five chlorides and bromides, the gap in r²SCAN with a U was up to 1.5 eV too narrow.", "r²SCAN+U+rVV10 can choose the wrong magnetic order, or give one to a crystal that really has none."], "caution": "Some of these results are doubtful; see the notes after them.", "values": {"formation_energy_eV_per_atom": -1.624, "energy_above_hull_meV_per_atom": 83, "band_gap_eV": 1.5, "gap_is_direct": false, "least_direct_gap_eV": 1.55, "density_g_per_cm3": 2.67, "volume_Å3_per_atom": 25.04, "magnetic_order": "antiferromagnetic", "kind_of_order_is_decided_in_this_method": true, "net_moment_μB_per_formula_unit": 0.0, "dimensions_of_bonding": 3, "is_polar": false, "nearest_neighbours_Å": {"V–Cl": 2.36, "Mn–Cl": 2.4, "K–Cl": 3.08}, "neighbours": {"K": "6 Cl at 3.08 Å", "Mn": "5 Cl at 2.40 to 2.62 Å [distorted MnCl₅ trigonal bipyramid]", "V": "6 Cl (2 at 2.36 and 4 at 2.41 Å) [VCl₆ octahedron]", "Cl1": "1 V at 2.36 Å and 1 Mn at 2.49 Å (V–Cl–Mn 123°)", "Cl2": "2 Mn at 2.40 and 2.62 Å (100° apart) and 1 K at 3.08 Å", "Cl3": "1 V at 2.41 Å, 1 Mn at 2.45 Å (V–Cl–Mn 140°) and 1 K at 3.08 Å"}, "shortest_distances_of_other_pairs_Å": {"Mn–Mn": 3.84}, "lowest_mixture_of_other_formulas": [{"formula": "KMnCl3", "space_group": "Pnma", "share_of_atoms": 0.417, "formation_energy_eV_per_atom": -1.919, "structure_is_from": "the Materials Project"}, {"formula": "VCl3", "space_group": "P-1", "share_of_atoms": 0.333, "formation_energy_eV_per_atom": -1.498, "structure_is_from": "the Materials Project"}, {"formula": "MnCl2", "space_group": "R-3m", "share_of_atoms": 0.25, "formation_energy_eV_per_atom": -1.635, "structure_is_from": "the Materials Project"}], "energy_above_that_mixture_meV_per_atom": 83}, "structure": {"cell": {"a": 9.395, "b": 7.726, "c": 8.502, "beta": 103.15}, "sites": [["K", "2a", 0, 0, 0], ["Mn", "4i", 0.4436, 0, 0.7685], ["V", "2c", 0, 0, 0.5], ["Cl", "4i", 0.2537, 0, 0.5111], ["Cl", "4i", 0.3254, 0, 0.9908], ["Cl", "8j", 0.0383, 0.2173, 0.7092]], "relaxed_in": "r²SCAN+U+rVV10 (U = 1.7 eV on Mn and 1 eV on V)", "before_relaxation": {"source": "a calculated one from the Alexandria database", "space_group": "C2/m", "cell": {"a": 9.841, "b": 7.719, "c": 8.643, "beta": 104.74}, "sites": [["K", "2a", 0, 0, 0], ["Mn", "4i", 0.4408, 0, 0.7707], ["V", "2c", 0, 0, 0.5], ["Cl", "4i", 0.2456, 0, 0.5287], ["Cl", "4i", 0.3318, 0, 0.9869], ["Cl", "8j", 0.0299, 0.2219, 0.707]]}}, "notes_on_the_results": {"notes": ["Through its 5 Cl, Mn shares an edge with 1 Mn, and corners with 3 V. Through its 6 Cl, V shares corners with 6 Mn. That count leaves out K.", "Occupations of the d shells' natural orbitals, out of 1 for each spin, with U = 1.7 eV on Mn and 1 eV on V: Mn, majority 1.00 × 2, 0.99 × 3 and minority 0.10, 0.06, 0.05, 0.03, 0.02; V, majority 0.99 × 2, 0.30, 0.25, 0.15 and minority 0.24, 0.21, 0.10, 0.07, 0.06.", "The electrons with a U may settle in several states, and this is the lowest that a search found in this cell."]}, "run_times": {"relaxation_and_ground_state": ["The learned potential PET-OMat, first guess at the structure, which DFT may not use (12 atoms): 9 s on 4 vCPUs (AMD EPYC).", "r²SCAN+U+rVV10 single point, 9 runs (12 atoms, spin-polarised): from 7 s (24 k-points, light settings) to 13 s (30 k-points) on 4 vCPUs (AMD EPYC), summing to 74 s.", "r²SCAN+U+rVV10 single point, 16 runs (spin-polarised): from 5 s (24 atoms, 15 k-points, light settings) to 24 s (24 atoms, 72 k-points) on 16 vCPUs (AMD EPYC), summing to 2.2 min.", "r²SCAN+U+rVV10 search for the lowest filling of the orbitals, 2 runs (spin-polarised, light settings): 31 s (24 atoms, 6 k-points) and 47 s (12 atoms, 9 k-points) on 4 vCPUs (AMD EPYC).", "r²SCAN+U+rVV10 relaxation (12 atoms, 30 k-points, spin-polarised, 6 steps): 9 s on 16 vCPUs (AMD EPYC).", "r²SCAN+U+rVV10 single point with band energies, 2 runs (24 atoms, 72 k-points, spin-polarised): 23 s (bands at 36 k-points) and 40 s (bands at 85 k-points) on 16 vCPUs (AMD EPYC).", "Together these used 66 vCPU-minutes."]}}